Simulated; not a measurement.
{"formula": "La2InGaO6", "space_group": "P2_1/c", "property": "Bader charges", "method": {"name": "r²SCAN, with Bader's analysis of the density", "program": "our DFT code", "known_error": "In our tests on over 100 crystals, our DFT code's and VASP's mean charges of an element differed by 0.01 e in the median, and by about 0.3 e at most, in perchlorates, where our DFT code's match a calculation with all the electrons."}, "notes": ["A Bader charge is not an oxidation state: in a salt it's usually smaller, and in an alloy it also counts how the atoms share the space.", "Our own script averages the atoms' charges, and gives any maximum of the density on a bond between two like atoms of a non-metal or metalloid to those atoms.", "The remaining notes are on the crystal's structure and ground state.", "The gap in r²SCAN is typically 20 to 30% too narrow, by our tests."], "values": {"mean_charges_e": {"La": 2.15, "In": 1.93, "Ga": 1.99, "O": -1.37}, "mean_basin_volumes_Å3": {"La": 17.8, "In": 11.0, "Ga": 6.9, "O": 12.7}}, "structure": {"cell": {"a": 5.632, "b": 5.736, "c": 9.779, "beta": 124.8}, "sites": [["La", "4e", 0.2616, 0.0436, 0.7503], ["In", "2a", 0, 0, 0], ["Ga", "2d", 0.5, 0, 0.5], ["O", "4e", 0.1682, 0.0275, 0.2604], ["O", "4e", 0.2652, 0.6973, 0.048], ["O", "4e", 0.3551, 0.216, 0.051]], "relaxed_in": "r²SCAN", "starting_structure": "a calculated one from the Alexandria database"}, "ground_state": {"method": "r²SCAN", "program": "our DFT code", "energy_above_hull_meV_per_atom": 24, "magnetic_order": "none"}, "run_times": {"this_property": ["Our DFT code, r²SCAN single point with Bader charges (20 atoms, 150 k-points): 13 s on 16 vCPUs (AMD EPYC)."]}}